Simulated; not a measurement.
{"formula": "WNiRhPt", "space_group": "I-4m2", "property": "orbital make-up of the electronic states", "method": {"name": "r²SCAN, with Löwdin's projections of the states", "program": "our DFT code", "known_error": "In our tests on 61 crystals, our DFT code and VASP agreed within 0.05 eV on a centre and 1 point on a share nine times in ten, but another choice of orbitals often changes a share by 10 to 60% of itself, and typically moves a centre by 0.1 eV, or by 0.3 for an early metal's d and 0.7 for a metal's p."}, "notes": ["Our DFT code projects the states on free atoms' orbitals, made orthogonal by Löwdin's method, and our own script averages over energy, so counts and shares are approximate.", "A shell's centre is the mean energy of the middle 80% of its filled states, over all its element's atoms, and its marks are the means around their 10% and 90% points. Its count includes its share of the bonds, so a formally empty shell has one too.", "Energies are from the Fermi level, and states are counted down to −12 eV, or −17 for W 5d. A shell may have gaps between its marks, so its centre is a mean and needn't be a level. Weight in a distant band can pull a mark far out, and the centre too.", "Densities of states are of both spins, and are converged to about 5%, except beside narrow peaks and in dips. Those at the Fermi level are averaged over about 0.1 eV, so beside a steep edge they take in its tail.", "The rest of the states lies in shells that aren't named, such as most elements' outer s, or in no orbital, as between the atoms. Most metals' empty p shells aren't projected on, so their neighbours' counts and shares take in part of that weight.", "These states are calculated without spin–orbit coupling, which would split Pt 5d and W 5d."], "values": {"filled_shells": {"W 5d": {"electrons_per_atom": 4.8, "centre_eV": -3.6, "lower_mark_eV": -6.3, "upper_mark_eV": -0.9}, "Ni 3d": {"electrons_per_atom": 8.8, "centre_eV": -1.77, "lower_mark_eV": -3.9, "upper_mark_eV": -0.5}, "Rh 4d": {"electrons_per_atom": 8.2, "centre_eV": -3.3, "lower_mark_eV": -6.0, "upper_mark_eV": -1.0}, "Pt 5d": {"electrons_per_atom": 8.8, "centre_eV": -4.56, "lower_mark_eV": -6.3, "upper_mark_eV": -1.6}}, "states_at_the_fermi_level_per_eV_per_atom": 0.55, "mean_states_per_eV_per_atom_in_ranges_from_the_fermi_level": {"−1.5 to 0 eV": 1.16, "−0.3 to 0 eV": 0.7, "0 to 0.3 eV": 0.57, "0 to 1.5 eV": 0.75}, "shares_at_the_fermi_level_percent": {"W 5d": 30, "Ni 3d": 29, "Rh 4d": 20, "Pt 5d": 12, "the rest": 10}, "states_at_the_fermi_level_per_eV_per_atom_of_its_element": {"W 5d": 0.65, "Ni 3d": 0.64, "Rh 4d": 0.43, "Pt 5d": 0.26}}, "structure": {"cell": {"a": 3.809, "c": 7.551}, "sites": [["W", "2a", 0, 0, 0], ["Ni", "2b", 0, 0, 0.5], ["Rh", "2c", 0, 0.5, 0.25], ["Pt", "2d", 0, 0.5, 0.75]], "relaxed_in": "r²SCAN", "starting_structure": "a calculated one from the Alexandria database"}, "ground_state": {"method": "r²SCAN", "program": "our DFT code", "energy_above_hull_meV_per_atom": 0, "magnetic_order": "none"}, "notes_on_the_results": {"notes": ["Within 1.5 eV of the Fermi level the density of states, per eV and atom and averaged over about 0.1 eV, is highest (1.52) at the lower end of that range. Within 1.5 eV of the Fermi level it is lowest (0.55) at the Fermi level."]}, "run_times": {"this_property": ["Our DFT code, r²SCAN single point with density of states (4 atoms, 10×10×10 k-mesh, 19×19×19 k-mesh for the density of states): 60 s on 4 vCPUs (AMD EPYC)."]}}